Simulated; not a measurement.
{"formula": "Hf6Ga2B", "space_group": "P-62m", "property": "orbital make-up of the electronic states", "method": {"name": "r²SCAN, with Löwdin's projections of the states", "program": "our DFT code", "known_error": "In our tests on 61 crystals, our DFT code and VASP agreed within 0.05 eV on a centre and 1 point on a share nine times in ten, but another choice of orbitals often changes a share by 10 to 60% of itself, and typically moves a centre by 0.1 eV, or by 0.3 for an early metal's d and 0.7 for a metal's p."}, "notes": ["Our DFT code projects the states on free atoms' orbitals, made orthogonal by Löwdin's method, and our own script averages over energy, so counts and shares are approximate.", "A shell's centre is the mean energy of the middle 80% of its filled states, over all its element's atoms, and its marks are the means around their 10% and 90% points. Its count includes its share of the bonds, so a formally empty shell has one too.", "Energies are from the Fermi level, and states are counted down to −17 eV. A shell may have gaps between its marks, so its centre is a mean and needn't be a level. Weight in a distant band can pull a mark far out, and the centre too.", "Densities of states are of both spins, and are converged to about 5%, except beside narrow peaks and in dips. Those at the Fermi level are averaged over about 0.1 eV, so beside a steep edge they take in its tail.", "The rest of the states lies in shells that aren't named, such as most elements' outer s, or in no orbital, as between the atoms. Most metals' empty p shells aren't projected on, so their neighbours' counts and shares take in part of that weight.", "These states are calculated without spin–orbit coupling, which would split Hf 5d."], "values": {"filled_shells": {"Hf 5d": {"electrons_per_atom": 3.0, "centre_eV": -1.56, "lower_mark_eV": -5.1, "upper_mark_eV": -0.2}, "Ga 4s": {"electrons_per_atom": 1.1, "centre_eV": -6.55, "lower_mark_eV": -8.0, "upper_mark_eV": -3.0}, "Ga 4p": {"electrons_per_atom": 2.5, "centre_eV": -2.22, "lower_mark_eV": -5.0, "upper_mark_eV": -0.6}, "B 2p": {"electrons_per_atom": 2.7, "centre_eV": -2.35, "lower_mark_eV": -4.2, "upper_mark_eV": -0.7}}, "states_at_the_fermi_level_per_eV_per_atom": 0.73, "mean_states_per_eV_per_atom_in_ranges_from_the_fermi_level": {"−1.5 to 0 eV": 0.99, "−0.3 to 0 eV": 1.26, "0 to 0.3 eV": 0.51, "0 to 1.5 eV": 0.5}, "shares_at_the_fermi_level_percent": {"Hf 5d": 83, "Ga 4p": 7, "B 2p": 2, "the rest": 7}, "states_at_the_fermi_level_per_eV_per_atom_of_its_element": {"Hf 5d": 0.91, "Ga 4s": 0.014, "Ga 4p": 0.23, "B 2p": 0.16}}, "structure": {"cell": {"a": 7.474, "c": 3.449}, "sites": [["Hf", "3f", 0.2362, 0, 0], ["Hf", "3g", 0.5983, 0, 0.5], ["Ga", "2c", "1/3", "2/3", 0], ["B", "1b", 0, 0, 0.5]], "relaxed_in": "r²SCAN", "starting_structure": "a calculated one from the Open Quantum Materials Database"}, "ground_state": {"method": "r²SCAN", "program": "our DFT code", "energy_above_hull_meV_per_atom": 27, "magnetic_order": "none"}, "notes_on_the_results": {"notes": ["Within 1.5 eV of the Fermi level the density of states, per eV and atom and averaged over about 0.1 eV, is highest (1.62) at −0.30 eV. It stays above half of that from −0.58 to −0.03 eV. Within 1.5 eV of the Fermi level it is lowest (0.27) at +0.95 eV."]}, "run_times": {"this_property": ["Our DFT code, r²SCAN single point with density of states (9 atoms, 360 k-points, 1,900-point k-mesh for the density of states): 36 s on 16 vCPUs (Intel Xeon)."]}}